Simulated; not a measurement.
{"formula": "SrCaH4", "space_group": "Pnma", "property": "Bader charges", "method": {"name": "r²SCAN, with Bader's analysis of the density", "program": "our DFT code", "known_error": "In our tests on over 100 crystals, our DFT code's and VASP's mean charges of an element differed by 0.01 e in the median, and by about 0.3 e at most, in perchlorates, where our DFT code's match a calculation with all the electrons."}, "notes": ["A Bader charge is not an oxidation state: in a salt it's usually smaller, and in an alloy it also counts how the atoms share the space.", "Our own script averages the atoms' charges, and gives any maximum of the density on a bond between two like atoms of a non-metal or metalloid to those atoms.", "The remaining notes are on the crystal's structure and ground state.", "The gap in r²SCAN is typically 20 to 30% too narrow, by our tests."], "structure": {"cell": {"a": 6.11, "b": 3.72, "c": 14.054}, "sites": [["Sr", "4c", 0.2366, 0.25, 0.0688], ["Ca", "4c", 0.2668, 0.25, 0.8104], ["H", "4c", 0.0169, 0.25, 0.9241], ["H", "4c", 0.0301, 0.25, 0.2274], ["H", "4c", 0.1271, 0.25, 0.6612], ["H", "4c", 0.156, 0.25, 0.4315]], "relaxed_in": "r²SCAN", "starting_structure": "a calculated one from the Alexandria database"}, "values": {"mean_charges_e": {"Sr": 1.48, "Ca": 1.48, "H": -0.74}, "mean_basin_volumes_Å3": {"Sr": 18.3, "Ca": 13.9, "H": 11.9}}, "ground_state": {"method": "r²SCAN", "program": "our DFT code", "energy_above_hull_meV_per_atom": 16, "magnetic_order": "none"}, "run_times": {"this_property": ["Our DFT code, r²SCAN single point with Bader charges (24 atoms, 120 k-points): 31 s on 4 vCPUs (Intel Xeon)."]}}